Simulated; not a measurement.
{"formula": "Sr2EuMoO6", "space_group": "C2/m", "property": "magnetic ordering temperature, exchange couplings and magnons", "method": {"name": "r²SCAN+U (U = 5.4 eV on Eu) linear response, with a classical Monte Carlo", "program": "The DFT code and UppASD 6.0.2", "known_error": "Our tests had too few crystals with such spins to give its error."}, "notes": ["The spins are turned slightly, with all the electrons free to relax, and the energy is mapped on E = −Σ J e·e over pairs of unit vectors, so a positive J favours parallel spins.", "The response is on a k-mesh of 216 points, with 112 empty bands and a smearing of 0.05 eV.", "The Curie–Weiss temperature is much rougher than an ordering temperature, and can have the wrong sign where couplings compete.", "The remaining notes are on the crystal's structure and ground state.", "r²SCAN can make the volume of a compound of divalent Eu 5% too small. It also binds trivalent Eu too weakly, by about 0.6 eV for each Eu atom beyond its usual error, in our test against measurement.", "r²SCAN can choose the wrong magnetic order in a metal."], "caution": "Some of these results are doubtful; see the notes after them.", "values": {"curie_temperature_K": null}, "structure": {"cell": {"a": 10.046, "b": 5.86, "c": 5.933, "beta": 124.38}, "sites": [["Sr", "4i", 0.2458, 0, 0.7287], ["Eu", "2a", 0, 0, 0], ["Mo", "2d", 0, 0.5, 0.5], ["O", "4i", 0.2782, 0, 0.1811], ["O", "8j", 0.0559, 0.2674, 0.332]], "relaxed_in": "r²SCAN", "starting_structure": "a calculated one, made by putting other elements into a structure from the Materials Project or the Crystallography Open Database and relaxing it with the learned potential PET-OMat"}, "ground_state": {"method": "r²SCAN", "program": "dft", "energy_above_hull_meV_per_atom": 12, "magnetic_order": "ferromagnetic"}, "notes_on_the_results": {"notes": ["None of the figures below is given as a value, since its Eu has the moment of the trivalent ion, whose real orbital moment cancels its spin, so that the real crystal may lack the model's spins on Eu.", "In this calculation it is an insulator, with a gap of 0.18 eV. That is judged on a k-mesh, between whose points so narrow a gap may close. Its spins are Eu 6.99 μB, with what they induce around them. The moment on Mo (0.13 μB) counts as induced, and not as a spin.", "The chief couplings in meV, each with the first atom's number of such neighbours: Eu–Eu +0.46 (4 at 5.81 Å), +0.57 (2 at 5.86 Å), +0.64 (6 at 5.94 Å), +0.35 (2 at 8.30 Å), +0.53 (4 at 8.34 Å).", "All of one atom's couplings add up to: Eu +9.61 meV. The model fades them out between 7 and 14 Å, and each sum is of the faded ones, though the chief couplings are given whole.", "In the model this order is stable against every small turn, so no spiral, canting or other order lies lower.", "In a classical Monte Carlo (UppASD) it orders at 32 K, against 37 K in mean field. The Curie–Weiss temperature is +37 K for these classical spins, and would be (S + 1)/S times that for quantum spins S with the same magnons.", "Magnons, by UppASD's linear spin-wave theory without anisotropy: their band is 3.7 meV wide, and the stiffness D of ħω = Dq² is 21 meV Å², the geometric mean of three principal values that run from 18 to 23. That is an exchange stiffness A of 0.40 pJ/m.", "In our tests this response put near neighbours' couplings up to about 4 meV too far in favour of the order that it started from. With couplings as weak as these, that can decide whether the order is stable, and raise its temperature and its magnons' energies and speeds.", "The remaining notes are on the crystal's structure and ground state.", "The crystal lies 12 meV per atom above another structure of this formula, one built by analogy with a form of Sr₂GdMoO₆, in space group P2_1/c.", "Its Eu has a moment of about 6 μB, which marks it as trivalent, or nearly so. The real trivalent ion has no moment in its ground state, since its orbital moment, which is left out here, cancels its spin. r²SCAN also puts its one empty majority-spin 4f level at or just above the Fermi level, which closes any real gap or makes it far too narrow.", "r²SCAN puts europium's filled 4f states too high, which often closes a gap, and then makes its magnetic order unreliable. In that functional the crystal's electrons nearly fill whole bands, so the real one may well be a semiconductor."]}, "run_times": {"this_property": ["r²SCAN+U single point (10 atoms, 5×5×5 k-mesh, spin-polarised, light settings): 4.3 min on 4 vCPUs (Intel Xeon).", "r²SCAN+U single point with exchange couplings (10 atoms, 6×6×6 k-mesh, spin-polarised): 12 min on 16 vCPUs (Intel Xeon).", "UppASD, classical Heisenberg Monte Carlo temperature scan with the model's ground state and spin waves (1 spin and 39 couplings per cell, supercells of some thousands of spins): 18 s on 16 vCPUs (Intel Xeon).", "Together these used 3.4 vCPU-hours."]}}